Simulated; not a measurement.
{"material": "amorphous Si₈₀P₂₀ oxide", "family": "silicate glasses and oxynitrides", "design": {"base": "Si", "second": "P", "second_percent": 20, "third": null, "third_percent": 0, "fourth": null, "fourth_percent": 0, "nitrogen": 0}, "nominal_atomic_percent": {"O": 67.74, "P": 6.45, "Si": 25.81}, "method": "One cell of this glass, which learned potentials quenched from the melt and DFT then relaxed. One cell's values scatter about the glass's. Springs kept the hot anions from pairing. So fast a quench leaves more disorder than a real glass has, and the composition may really crystallise or unmix. VASP then calculated the cells in r²SCAN+rVV10 at one k-point, without spin. A cell counts as relaxed if no force is over 0.15 eV/Å. A learned potential proposes how the ions follow a strain or a field, and directions in which it slides are pinned. That can leave one cell's modulus a fifth too high. The moduli are Voigt's averages, an upper bound. Neighbours are counted within 1.32 times the cation's usual distance to its three nearest anions, and their means are over the cations. The mean bond length averages each kind of bond's median. The formation energy is from the elements' crystals and molecules, whose runs had their own cutoff and k-meshes, with no correction. The electrons' responses are plain r²SCAN's. The spectrum is of independent electrons on a finer mesh, with the empty bands raised by HSE06's shift. Tauc's line is fitted where α is 30,000 to 200,000 per cm, and no gap is given where it ends well below the cells' lowest transitions. The index is at 633 nm, from ε∞ in a finite field, with that spectrum's dispersion.", "check_against_measurements": {"summary": "Against measurements on dense films and bulk glasses of oxides and oxynitrides, this method's mean error, and its root-mean-square error in a change, were: density 1% low and 5% (45 cases); Young's modulus 18% low and 21% (29 cases); index 1% high and 3% (34 cases); dielectric constant κ 3% low and 37% (76 cases); Tauc gap 13% low and 23% (31 cases, and 1 with no value). Over amorphous materials of all sorts, they were 1% high and 2% for 50 bond lengths, and 1% high and 13% for 53 coordination numbers. No formation energy or thermal conductivity was compared.", "properties": {"density": {"bar": "met", "least_change_taken_as_resolved": "12%"}, "Young's modulus": {"bar": "missed, with an error in a change of 21% (23% among films), against a bar of 11% and 64% for predicting no change", "least_change_taken_as_resolved": "26%"}, "refractive index": {"bar": "missed, with an error in a change of 4.1% among films, against a bar of 3.5% and 19% for predicting no change", "least_change_taken_as_resolved": "7%"}, "dielectric constant κ": {"bar": "missed, with an error in a change of 37% (45% among films), against a bar of 15% and 90% for predicting no change", "least_change_taken_as_resolved": "57%"}, "Tauc gap": {"bar": "missed, with an error in a change of 23%, against a bar of 9% and 39% for predicting no change", "least_change_taken_as_resolved": "26%"}, "mean bond length": {"bar": "missed, with an error in a change of 2.7% among films, against a bar of 2% and 22% for predicting no change", "least_change_taken_as_resolved": "4%"}, "mean coordination number": {"bar": "missed, with an error in a change of 13% (15% among films), against a bar of 10% and 69% for predicting no change", "least_change_taken_as_resolved": "17%"}}}, "atoms_in_the_cell": {"O": 65, "P": 6, "Si": 25}, "density_g_per_cm3": 2.214, "youngs_modulus_gpa": 60.215, "mean_coordination": 4.032, "mean_bond_length_angstrom": 1.607, "formation_energy_ev_per_atom": -2.802, "static_dielectric_constant": 3.947, "refractive_index": 1.46, "tauc_gap_ev": 7.762, "bulk_modulus_gpa": 38.162, "shear_modulus_gpa": 24.339, "electronic_dielectric_constant": 2.11, "hse06_gap_between_levels_at_gamma_ev": 6.093, "failures": [], "structure_from_the_learned_potential": {"cubic_cell_side_angstrom": 11.312, "positions_angstrom": {"O": [[7.656, 9.131, 7.963], [6.876, 3.3, 3.804], [9.001, 10.528, 0.926], [0.507, 3.606, 7.275], [0.722, 6.56, 6.933], [0.584, 2.193, 5.11], [9.481, 8.067, 1.679], [8.362, 1.438, 11.079], [10.085, 6.039, 5.351], [4.983, 6.893, 1.934], [7.763, 4.89, 5.541], [5.298, 3.849, 5.802], [7.852, 7.355, 6.113], [4.857, 0.429, 9.568], [9.974, 5.667, 10.846], [10.047, 5.522, 2.109], [5.441, 8.085, 7.013], [1.367, 10.524, 1.041], [7.709, 5.48, 9.71], [2.896, 8.717, 7.794], [9.496, 11.007, 7.296], [1.986, 6.786, 2.423], [1.864, 10.053, 9.841], [1.066, 4.791, 5.05], [7.727, 6.328, 1.031], [6.984, 0.422, 7.989], [4.537, 1.617, 4.58], [8.716, 10.651, 9.693], [7.334, 0.549, 4.199], [1.032, 7.422, 4.639], [8.446, 2.027, 2.272], [2.231, 0.319, 5.71], [0.758, 2.927, 9.739], [5.6, 5.423, 11.262], [10.774, 9.934, 2.778], [2.02, 9.344, 3.262], [5.762, 1.475, 2.393], [8.13, 9.746, 3.23], [3.349, 0.68, 2.509], [6.982, 9.876, 5.664], [5.02, 9.135, 9.424], [5.216, 10.697, 3.627], [2.867, 3.135, 6.081], [0.658, 7.924, 8.96], [9.931, 4.041, 8.794], [3.712, 7.512, 4.206], [7.659, 3.793, 0.417], [6.53, 10.621, 11.204], [4.684, 10.562, 7.254], [4.456, 4.385, 2.015], [10.313, 8.847, 6.191], [0.565, 10.211, 7.613], [5.758, 5.834, 4.192], [3.355, 5.967, 0.296], [4.807, 1.822, 7.272], [0.966, 0.49, 3.447], [0.729, 5.381, 9.047], [8.306, 6.668, 3.606], [3.867, 10.047, 0.201], [11.042, 11.208, 5.479], [0.891, 5.381, 0.595], [6.135, 8.48, 3.791], [10.214, 3.314, 0.71], [9.928, 6.581, 8.424], [1.88, 8.064, 0.185]], "P": [[4.614, 0.768, 3.219], [10.642, 10.203, 6.62], [1.03, 0.687, 4.973], [0.158, 6.65, 8.318], [4.596, 5.563, 1.17], [0.193, 3.825, 8.763]], "Si": [[4.503, 9.084, 7.873], [9.312, 9.597, 2.196], [9.278, 5.417, 9.442], [8.497, 6.267, 5.15], [7.195, 5.25, 11.285], [7.151, 1.811, 3.241], [10.681, 4.877, 0.775], [8.09, 11.145, 11.089], [4.373, 2.54, 5.898], [0.342, 6.201, 5.359], [2.292, 9.657, 0.051], [8.159, 10.639, 8.195], [1.559, 9.28, 8.491], [0.988, 10.396, 2.6], [1.336, 3.424, 5.853], [6.959, 8.579, 6.599], [5.081, 10.399, 10.481], [6.764, 10.155, 4.063], [8.877, 6.659, 2.12], [2.245, 7.8, 3.64], [6.379, 4.464, 4.788], [5.205, 7.228, 3.57], [8.708, 2.624, 0.807], [1.964, 6.576, 0.851], [5.349, 0.518, 8.009]]}}, "structure_relaxed_by_dft": {"cubic_cell_side_angstrom": 11.309, "positions_angstrom": {"O": [[7.642, 9.119, 7.969], [6.871, 3.307, 3.796], [9.011, 10.524, 0.921], [0.501, 3.621, 7.275], [0.72, 6.562, 6.933], [0.567, 2.176, 5.132], [9.489, 8.064, 1.689], [8.355, 1.435, 11.068], [10.078, 6.028, 5.37], [4.975, 6.892, 1.933], [7.752, 4.884, 5.55], [5.28, 3.853, 5.787], [7.853, 7.35, 6.117], [4.855, 0.43, 9.564], [9.963, 5.661, 10.841], [10.051, 5.517, 2.111], [5.431, 8.071, 7.006], [1.368, 10.535, 1.039], [7.696, 5.499, 9.7], [2.889, 8.708, 7.786], [9.488, 10.971, 7.275], [1.984, 6.788, 2.42], [1.872, 10.062, 9.835], [1.059, 4.786, 5.046], [7.728, 6.319, 1.04], [6.985, 0.417, 7.985], [4.527, 1.622, 4.57], [8.728, 10.642, 9.684], [7.332, 0.555, 4.202], [1.032, 7.419, 4.639], [8.44, 2.034, 2.262], [2.223, 0.313, 5.724], [0.736, 2.922, 9.729], [5.597, 5.428, 11.268], [10.777, 9.944, 2.779], [2.021, 9.345, 3.261], [5.761, 1.472, 2.393], [8.129, 9.748, 3.225], [3.358, 0.679, 2.504], [6.978, 9.865, 5.663], [5.006, 9.136, 9.418], [5.215, 10.7, 3.629], [2.85, 3.113, 6.091], [0.669, 7.913, 8.966], [9.92, 4.057, 8.776], [3.713, 7.51, 4.204], [7.662, 3.795, 0.4], [6.54, 10.608, 11.19], [4.682, 10.557, 7.251], [4.474, 4.388, 2.021], [10.321, 8.824, 6.171], [0.55, 10.19, 7.614], [5.762, 5.84, 4.187], [3.353, 5.952, 0.309], [4.817, 1.824, 7.262], [0.975, 0.492, 3.464], [0.719, 5.38, 9.042], [8.305, 6.658, 3.61], [3.876, 10.049, 0.212], [11.044, 11.185, 5.48], [0.889, 5.396, 0.579], [6.13, 8.484, 3.774], [10.212, 3.312, 0.701], [9.929, 6.592, 8.421], [1.9, 8.074, 0.185]], "P": [[4.616, 0.77, 3.221], [10.639, 10.175, 6.612], [1.024, 0.68, 4.986], [0.162, 6.649, 8.317], [4.597, 5.562, 1.17], [0.182, 3.828, 8.76]], "Si": [[4.494, 9.076, 7.865], [9.317, 9.598, 2.196], [9.267, 5.429, 9.432], [8.494, 6.259, 5.155], [7.192, 5.256, 11.275], [7.154, 1.816, 3.24], [10.683, 4.873, 0.771], [8.098, 11.137, 11.079], [4.36, 2.54, 5.893], [0.338, 6.2, 5.362], [2.3, 9.669, 0.05], [8.158, 10.625, 8.19], [1.557, 9.274, 8.494], [0.997, 10.405, 2.599], [1.32, 3.42, 5.857], [6.951, 8.566, 6.601], [5.083, 10.398, 10.48], [6.763, 10.15, 4.063], [8.881, 6.654, 2.124], [2.243, 7.799, 3.642], [6.372, 4.468, 4.784], [5.203, 7.23, 3.565], [8.71, 2.624, 0.793], [1.962, 6.583, 0.846], [5.348, 0.518, 8.005]]}}, "run_times": ["melt and quench on the learned potential PET-MAD-S 1.6, 4 runs (96 to 103 atoms): 3,487 to 7,822 s each on 4 vCPUs (AMD EPYC, Intel Xeon).", "r²SCAN+rVV10 relaxation in VASP, 6 runs (96 to 103 atoms): 366 to 611 s each on 16 vCPUs (AMD EPYC, Intel Xeon).", "r²SCAN response to a field in VASP, 4 runs (96 to 99 atoms): 1,470 to 1,872 s each on 16 vCPUs (AMD EPYC).", "r²SCAN response to a field in VASP (again, by damped steps, as the Born charges had missed their sum rule), 2 runs (96 to 99 atoms): 2,274 to 2,673 s each on 16 vCPUs (AMD EPYC).", "r²SCAN+rVV10 force constants in VASP, 4 runs (96 to 99 atoms): 556 to 761 s each on 16 vCPUs (AMD EPYC, Intel Xeon).", "r²SCAN+rVV10 elastic constants in VASP, 6 runs (96 to 103 atoms): 757 to 1,078 s each on 16 vCPUs (AMD EPYC, Intel Xeon).", "HSE06 levels in VASP, 4 runs (96 to 99 atoms): 127 to 220 s each on 16 vCPUs (AMD EPYC, Intel Xeon).", "r²SCAN optical spectrum in VASP, 4 runs (96 to 99 atoms): 426 to 632 s each on 16 vCPUs (AMD EPYC, Intel Xeon).", "melt and quench on the learned potential PET-MAD-S 1.6 (with VASP's single points, to correct its pressure), 2 runs (96 atoms): 4,314 to 6,016 s each on 4 vCPUs (AMD EPYC)."]}